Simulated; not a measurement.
{"formula": "TlCdNpCl6", "space_group": "P-31c", "property": "effective masses", "method": {"name": "r²SCAN+rVV10 without spin–orbit coupling or phonons, as the bare bands' conductivity masses, averaged over each edge's carriers at 300 K", "program": "The DFT code and BoltzTraP2 26.3.1"}, "notes": ["A carrier's mass is the harmonic mean over directions.", "The distance to the next band is the least at one k-point, among the states within 0.1 eV of the edge.", "The masses are averaged over magnetic domains.", "A density-of-states mass is that of one band with both spins which would hold as many carriers.", "The moments are held in their order, which a real crystal may have lost at 300 K. Another order, even of nearly the same energy, can halve or double a heavy mass.", "Values are capped at 50 mₑ. A heavier mass is only rough, and the interpolation's noise can make it far too light.", "In reality an actinide's 5f bands are much changed by spin–orbit coupling and by correlation, which are left out, so the figures for any edge that is made of them are only a rough guide.", "Coordinates of k are in the reciprocal axes of the conventional cell.", "The remaining notes are on the crystal's structure and ground state.", "A partly filled 5f shell has several states in r²SCAN, and a calculation can end in one that is up to 0.1 eV per atom above the lowest, with another gap and another ranking of the magnetic orders.", "The ground state's moments on neptunium are the spins alone, without the orbital moments that spin–orbit coupling brings. The real moments on neptunium, and their order, may be quite different, or they may vanish.", "r²SCAN puts the filled 5f levels of neptunium too high and the empty ones too low, so the real gap may be much wider than r²SCAN's, as it was by 1.5 to 2 eV in our tests of three dioxides.", "With spin–orbit coupling a gap in r²SCAN+rVV10 is usually too narrow, so it needn't be nearer the real one than the gap without.", "r²SCAN+rVV10 can choose the wrong magnetic order, or give one to a crystal that really has none."], "caution": "Some of these results are doubtful; see the notes after them.", "values": {"electron_mass_mₑ": "over 50", "electron_masses_by_direction_mₑ": {"in the ab plane": "over 50", "along c": "over 50"}, "electron_density_of_states_mass_mₑ": 18, "effective_density_of_conduction_states_at_300_K_per_cm3": 1.9e+21, "conduction_bottom_at": "near k = (0.18, 0.18, 0.45)", "distance_to_the_next_conduction_band_of_its_spin_eV": 0.0, "distance_to_the_conduction_bottom_of_the_other_spin_eV": 0.34, "hole_mass_mₑ": "over 50", "hole_masses_by_direction_mₑ": {"in the ab plane": "over 50", "along c": "over 50"}, "hole_density_of_states_mass_mₑ": 18, "effective_density_of_valence_states_at_300_K_per_cm3": 1.9e+21, "valence_top_at": "M", "distance_to_the_next_valence_band_of_its_spin_eV": 0.0, "distance_to_the_valence_top_of_the_other_spin_eV": 1.9}, "structure": {"cell": {"a": 7.036, "c": 13.1}, "sites": [["Tl", "2b", 0, 0, 0], ["Cd", "2c", "1/3", "2/3", 0.25], ["Np", "2d", "2/3", "1/3", 0.25], ["Cl", "12i", 0.0124, 0.3799, 0.1333]], "relaxed_in": "r²SCAN+rVV10", "starting_structure": "a calculated one from the Alexandria database"}, "ground_state": {"method": "r²SCAN+rVV10", "program": "dft", "energy_above_hull_meV_per_atom": 88, "magnetic_order": "ferromagnetic", "kind_of_order_is_decided_in_this_method": false}, "notes_on_the_results": {"notes": ["The conduction band comes within 0.02 eV of its bottom at a point near k = (0.12, 0.1, 0.19) too.", "Electrons, whose edge lies at a point near k = (0.18, 0.18, 0.45): 110 mₑ in the ab plane and 180 along c, with a harmonic mean of 120. Their band comes within 0.02 eV of that edge at a point near k = (0.12, 0.1, 0.19), where the gap counts as direct. Their density-of-states mass, that of one band with both spins which would hold as many carriers as all their valleys do, is 17.9 mₑ. At the edge's own wavevector, the next band of its spin lies 0.02 eV higher. Among the states within 0.1 eV of the edge, that vertical distance falls to zero. The other spin's edge lies about 0.34 eV higher.", "The valence band comes within 0.02 eV of its top at a point near k = (0.12, 0.1, 0.19) too.", "Holes, whose edge lies at M: 100 mₑ in the ab plane and 190 along c, with a harmonic mean of 120. Their band comes within 0.02 eV of that edge at a point near k = (0.12, 0.1, 0.19), where the gap counts as direct. Their density-of-states mass, that of one band with both spins which would hold as many carriers as all their valleys do, is 17.6 mₑ. At the edge's own wavevector, the next band of its spin lies 0.03 eV lower. Among the states within 0.1 eV of the edge, that vertical distance falls to zero. The other spin's edge lies about 1.90 eV lower.", "HSE06 puts the conduction bottom at Γ, so the electrons' masses may differ from these.", "The gap of these bands, 1.90 eV, is well under HSE06's, 3.35, so their edges may be other states than the real ones, or have other shapes.", "The interpolation failed our checks on a uniform k-mesh of 108 points, so these masses are from one of 288, with any finer points near the band edges.", "The remaining notes are on the crystal's structure and ground state.", "The magnetic order is undecided, since the lowest states are too close to rank with confidence.", "A distortion to a lower symmetry strains the crystal by up to 1.3% and shifts atoms by up to 0.05 Å, which is averaged out in the structure that is given."], "on_the_method": {"known_error": "We have no test on magnets or on bands as narrow as its electrons' and holes', whose masses depend strongly on the functional, and whose real carriers often hop as small polarons."}}, "run_times": {"this_property": ["r²SCAN+rVV10 single point with band energies, 11 runs (18 atoms, 96 k-points, spin-polarised): from 1.7 min (bands at 1 k-point) to 8.6 min (bands at 320 k-points) on 16 vCPUs (Intel Xeon), summing to 58 min.", "BoltzTraP2, band interpolation and Boltzmann transport, 2 runs (18 atoms, 18 bands): 5 s (76 irreducible k-points) and 11 s (299 irreducible k-points) on 4 vCPUs.", "Together these used 15 vCPU-hours."]}}